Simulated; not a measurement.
{"formula": "Ba2CdPuO6", "space_group": "P2_1/c", "property": "effective masses", "method": {"name": "r²SCAN without spin–orbit coupling or phonons, as the bare bands' conductivity masses, averaged over each edge's carriers at 300 K", "program": "The DFT code and BoltzTraP2 26.3.1"}, "notes": ["A carrier's mass is the harmonic mean over directions.", "The distance to the next band is the least at one k-point, among the states within 0.1 eV of the edge.", "The masses are averaged over magnetic domains.", "The moments are held in their order, which a real crystal may have lost at 300 K. Another order, even of nearly the same energy, can halve or double a heavy mass.", "In reality an actinide's 5f bands are much changed by spin–orbit coupling and by correlation, which are left out, so the figures for any edge that is made of them are only a rough guide.", "The remaining notes are on the crystal's structure and ground state.", "A partly filled 5f shell has several states in r²SCAN, and a calculation can end in one that is up to 0.1 eV per atom above the lowest, with another gap and another ranking of the magnetic orders.", "r²SCAN puts the filled 5f levels of plutonium too high and the empty ones too low, so the real gap may be much wider than r²SCAN's, as it was by 1.5 to 2 eV in our tests of three dioxides.", "r²SCAN can choose the wrong magnetic order, or give one to a crystal that really has none."], "caution": "Some of these results are doubtful; see the notes after them.", "values": {"electron_mass_mₑ": 38, "electron_masses_by_direction_mₑ": {"at 14° from the normal to the ab plane": 28, "along b": 46, "at 14° from a": 47}, "electron_density_of_states_mass_mₑ": 16, "effective_density_of_conduction_states_at_300_K_per_cm3": 1.6e+21, "distance_to_the_next_conduction_band_of_its_spin_eV": 0.0, "hole_mass_mₑ": 18, "hole_masses_by_direction_mₑ": {"at 6° from the normal to the ab plane": 12, "along b": 22, "at 6° from a": 26}, "hole_density_of_states_mass_mₑ": 8.7, "effective_density_of_valence_states_at_300_K_per_cm3": 6.4e+20, "distance_to_the_next_valence_band_of_its_spin_eV": 0.0}, "structure": {"cell": {"a": 6.116, "b": 6.041, "c": 10.481, "beta": 125.26}, "sites": [["Ba", "4e", 0.2521, 0.0118, 0.7497], ["Cd", "2a", 0, 0, 0], ["Pu", "2d", 0.5, 0, 0.5], ["O", "4e", 0.2019, 0.0065, 0.2635], ["O", "4e", 0.2781, 0.721, 0.0311], ["O", "4e", 0.3123, 0.2453, 0.0329]], "relaxed_in": "r²SCAN", "starting_structure": "a calculated one from the Alexandria database"}, "ground_state": {"method": "r²SCAN", "program": "dft", "energy_above_hull_meV_per_atom": 0, "magnetic_order": "antiferromagnetic"}, "notes_on_the_results": {"notes": ["HSE06 puts a band edge in another valley, so the masses may differ from these.", "The gap of these bands, 0.89 eV, is well under HSE06's, 2.74, so their edges may be other states than the real ones, or have other shapes.", "The magnetic cell is twice as large as the crystal's primitive cell. That folds the bands, so the next band can be the same one, brought from another wavevector.", "The remaining notes are on the crystal's structure and ground state.", "The ground state's moments on plutonium are the spins alone, without the orbital moments that spin–orbit coupling brings. The real moments on plutonium, and their order, may be quite different, or they may vanish.", "The ground state's band edges weren't searched for again with spin–orbit coupling, so its gap with that may be too wide.", "Spin–orbit coupling takes the ground state's largest spin moment from 2.05 to 0.05 μB."], "on_the_method": {"known_error": "We have no test on magnets or on bands as narrow as its electrons' and holes', whose masses depend strongly on the functional, and whose real carriers often hop as small polarons."}}, "run_times": {"this_property": ["r²SCAN single point with band energies, 6 runs (40 atoms, 54 k-points, spin-polarised): from 5.4 min (bands at 50 k-points) to 26 min (bands at 160 k-points) on 16 vCPUs (Intel Xeon), summing to 97 min.", "BoltzTraP2, band interpolation and Boltzmann transport (40 atoms, 16 bands, 224 irreducible k-points): 5 s on 4 vCPUs (Intel Xeon).", "Together these used 26 vCPU-hours."]}}